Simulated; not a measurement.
{"formula": "MoMnSi", "space_group": "P-62m", "property": "Bader charges", "method": {"name": "r²SCAN, with Bader's analysis of the density", "program": "our DFT code", "known_error": "In our tests on over 100 crystals, our DFT code's and VASP's mean charges of an element differed by 0.01 e in the median, and by about 0.3 e at most, in perchlorates, where our DFT code's match a calculation with all the electrons."}, "notes": ["A Bader charge is not an oxidation state: in a salt it's usually smaller, and in an alloy it also counts how the atoms share the space.", "Our own script averages the atoms' charges, and gives any maximum of the density on a bond between two like atoms of a non-metal or metalloid to those atoms.", "Electrons between the atoms, as in an electride, count as an atom's unless the density has a maximum there.", "The remaining notes are on the crystal's structure and ground state.", "r²SCAN can give a metal moments that are too large, or that the real one lacks, and can choose the wrong order.", "r²SCAN's large moments on Mn made several metals' volumes over 5% too large in our tests."], "caution": "The crystal's structure or ground state is in some doubt; see the notes after the results.", "structure": {"cell": {"a": 6.405, "c": 3.423}, "sites": [["Mo", "3f", 0.4083, 0, 0], ["Mn", "3g", 0.7475, 0, 0.5], ["Si", "1a", 0, 0, 0], ["Si", "2d", "1/3", "2/3", 0.5]], "relaxed_in": "r²SCAN", "starting_structure": "a calculated one from the Alexandria database"}, "values": {"mean_charges_e": {"Mo": 0.37, "Mn": 0.34, "Si": -0.71}, "mean_basin_volumes_Å3": {"Mo": 15.3, "Mn": 10.9, "Si": 14.3}}, "ground_state": {"method": "r²SCAN", "program": "our DFT code", "energy_above_hull_meV_per_atom": 0, "magnetic_order": "ferrimagnetic"}, "notes_on_the_results": {"notes": ["The remaining notes are on the crystal's structure and ground state.", "A non-collinear magnetic order, of which none was calculated, is likely to be lower.", "In its magnetic order, a distortion strains the crystal by up to 0.3% and shifts atoms by up to 0.02 Å, which is averaged out in the structure that is given."]}, "run_times": {"this_property": ["Our DFT code, r²SCAN single point with Bader charges (9 atoms, 896 k-points, spin-polarised): 76 s on 16 vCPUs (AMD EPYC)."]}}